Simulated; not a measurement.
{"material": "amorphous SiO₂/largely crystalline HfO₂ with an oxide layer of 75% Al and 25% Ho", "family": "dipole layers between amorphous silica and largely crystalline hafnia", "design": {"dopant": "Al", "codopant": "Ho", "share": 25}, "added_cations_1e14_per_cm2": {"Al": 5.44, "Ho": 1.81}, "method": "Learned potentials made this structure. NEP89 quenched the two films, and PET-MAD relaxed them, and then, with every mass set to 25 u, melted the middle of the stack at 5000 K, held it at 3200 K for 4.5 ps, cooled it to 1400 K in 9 ps and then to 100 K, and relaxed it. r²SCAN in our DFT code at 500 eV (PAW, Γ point, dipole correction) then relaxed it for up to 12 steps, towards 0.12 eV/Å. Atoms tagged 0 stayed where the potentials put them, and those tagged 2 moved as one body. The undoped stacks' and crystalline oxides' values were calculated beforehand in our DFT code, with the same PAW files. A threshold shift is the vacuum step of a blank, which is the same stack with a layer of HfO₂, less this stack's. The learned potential is poor for open 4f shells, so it melted Y in place of Ho, and only the DFT relaxation tells the two apart. There Ho is trivalent, with its 4f electrons held in the core, so their levels are left out of the gap.", "check_against_measurements": "This method missed its check: for six elements, differences between mean shifts were 0.32 V off, where 0.25 was allowed and predicting no change gives 0.44. That supports a large change's direction, and not its size. The other quantities are unchecked. Measured with Al alone, in other stacks: +40 mV for each 10¹⁴/cm² (Suarez-Segovia et al., IEEE Electron Device Letters), and +0.12 V for 0.56 nm of its oxide (Zheng et al., IEEE Transactions on Electron Devices, 2022). No measured shift was compared for Ho.", "limits": "There is no silicon channel, gate metal or fixed charge, and the layer was put at the interface by hand. The potentials have no explicit long-range electrostatics. PET-MAD's energies favour large dipoles more than r²SCAN's do, so it probably exaggerates differences between layers. The slab's free faces can set its gap. The melt's height is fixed by an assumed volume for each oxide, which the added thickness mostly repeats.", "note": "This is one small glass. Its step scatters from glass to glass by 0.6 to 1.2 V, depending on the layer, so only the mean of many is a prediction. A state's shares are as our DFT code divides it among the atoms, and another division would give other shares.", "caution": "Some of these results are doubtful; see the notes after them.", "zero_of_the_shifts": "The blank only adds HfO₂ to HfO₂, which should shift nothing, yet its vacuum step lies 0.26 ± 0.05 V from that of the stack with no layer, for an unknown cause. So the zero of these shifts is unsure by about that much, and those from the blank were mostly more negative than the measured ones.", "threshold_shift_of_all_cells_V": {"mean": 0.084, "standard_error": 0.072, "cells": 127, "mean_from_the_stack_with_no_layer": 0.348}, "r2SCAN": {"vacuum_step_hafnia_less_silica_eV": -1.547, "slab_gap_eV": 4.069, "highest_filled_state_shares": {"O": 0.95, "Si": 0.0, "Hf": 0.05, "Al": 0.0, "Ho": 0.0}, "lowest_empty_state_shares": {"O": 0.41, "Si": 0.0, "Hf": 0.58, "Al": 0.01, "Ho": 0.0}, "threshold_shift_V": -0.244, "largest_force_left_eV_per_angstrom": 0.053, "dopants": {"Al": {"effective_coordination_number": 4.19, "oxygen_bond_angstrom": 1.776, "share_of_its_oxygens_on_Si": 0.45, "share_of_its_oxygens_on_Hf": 0.5}, "Ho": {"effective_coordination_number": 5.75, "oxygen_bond_angstrom": 2.284, "share_of_its_oxygens_on_Si": 0.64, "share_of_its_oxygens_on_Hf": 0.45}}, "Si_O_Si_bridges": 41, "oxygens_on_one_Si": 15, "O_O_bonds": 0}, "structure_from_the_learned_potentials": {"cell_angstrom": [10.5, 10.5, 29.0], "elements": "O O Si O Si O Si O O O O Si O Si O O Si O O O O O O Si O O O O Si O O O Si Si Si O O Si O O Si O Si O O Si Si O O Si O Si Si O Si Si O O O O O O O O O O O Si O O Si Si Hf O O Hf O Hf Hf O O O O O O Hf O Hf O O O O O Hf Hf O Hf Hf O O Hf Hf O O Hf Hf Hf O O Hf O Hf O O O O O O Hf Hf O O O Hf O Hf O O O O O O O O O O O O Hf O O O Hf Hf Al Al Al O Al O O O O Al Ho O O Ho O O O O Al O", "tags": "11100011000100101010111111001111011110100100110001010000101110011011010122222211221222221121222212211121121121211122221212121121112111112112112111111111111111111111", "positions_angstrom": [[7.088, 2.956, 10.705], [3.376, 5.686, 10.219], [2.382, 6.658, 11.027], [10.055, 2.446, 9.212], [4.059, 4.326, 6.262], [10.076, 6.903, 8.054], [3.47, 8.663, 16.013], [7.959, 1.654, 12.686], [9.13, 8.247, 6.175], [6.52, 6.773, 8.017], [8.006, 0.011, 6.107], [4.495, 8.825, 10.872], [5.602, 4.932, 6.196], [1.937, 6.441, 5.954], [1.273, 7.159, 9.964], [5.473, 0.71, 6.844], [7.294, 5.781, 12.382], [7.048, 4.171, 8.249], [8.627, 6.774, 12.237], [9.766, 10.467, 7.96], [8.853, 0.465, 10.447], [5.525, 7.885, 10.065], [3.381, 1.783, 10.684], [2.964, 0.591, 9.625], [4.865, 3.769, 9.731], [10.324, 8.678, 11.339], [3.003, 5.303, 5.416], [2.064, 6.485, 7.579], [8.846, 0.48, 12.046], [8.112, 4.345, 12.711], [1.953, 3.637, 9.424], [6.475, 6.663, 17.512], [3.913, 1.186, 6.688], [8.842, 8.201, 11.441], [6.428, 4.147, 9.817], [4.072, 9.922, 9.754], [3.17, 8.02, 11.4], [9.46, 9.825, 6.47], [6.651, 5.442, 10.889], [7.665, 1.368, 8.302], [1.809, 9.397, 6.211], [8.099, 8.006, 10.033], [6.841, 5.403, 7.193], [6.835, 9.361, 8.22], [8.174, 9.464, 12.469], [0.534, 3.376, 10.139], [6.793, 7.977, 9.076], [0.389, 10.054, 5.686], [3.007, 0.001, 5.979], [4.706, 2.451, 13.914], [3.948, 2.685, 5.97], [3.409, 4.363, 9.309], [1.074, 7.456, 8.414], [0.328, 6.162, 5.649], [9.141, 1.09, 8.976], [9.542, 6.713, 6.527], [3.348, 2.941, 13.051], [3.537, 4.511, 7.743], [5.141, 9.371, 12.195], [5.168, 0.962, 13.749], [10.217, 4.635, 10.649], [3.166, 1.264, 8.134], [1.465, 8.93, 7.774], [1.079, 2.792, 11.673], [6.466, 6.258, 13.666], [2.218, 7.992, 5.449], [0.325, 8.968, 18.382], [7.2, 3.005, 12.32], [8.254, 5.712, 6.414], [1.548, 0.052, 10.211], [6.946, 0.243, 7.35], [2.52, 2.019, 12.015], [9.851, 8.743, 23.147], [2.847, 2.246, 21.578], [8.096, 4.65, 23.573], [8.099, 0.836, 22.058], [9.845, 2.248, 21.575], [4.598, 0.836, 22.061], [2.62, 2.647, 19.454], [3.434, 9.982, 14.97], [2.847, 7.493, 21.561], [1.099, 9.888, 23.579], [4.92, 8.596, 16.797], [8.102, 9.892, 23.579], [9.849, 4.966, 21.759], [6.349, 8.744, 23.151], [6.347, 10.22, 21.769], [1.1, 6.081, 22.041], [0.687, 3.422, 19.473], [1.583, 1.693, 15.024], [4.595, 9.891, 23.584], [8.062, 8.755, 19.253], [9.854, 7.494, 21.559], [2.849, 3.499, 23.159], [6.348, 3.502, 23.155], [8.096, 2.206, 23.53], [4.896, 5.19, 18.034], [9.847, 3.5, 23.157], [9.85, 10.22, 21.763], [4.48, 1.36, 19.735], [9.754, 7.93, 19.612], [10.015, 1.552, 15.418], [4.6, 2.204, 23.535], [0.443, 6.051, 14.637], [6.485, 7.552, 19.381], [1.099, 0.835, 22.057], [9.766, 1.859, 19.453], [0.584, 6.3, 19.817], [1.098, 7.445, 23.517], [0.347, 8.075, 15.043], [1.099, 4.644, 23.575], [9.811, 4.908, 19.148], [8.463, 3.34, 19.228], [8.108, 0.922, 19.991], [6.349, 4.967, 21.753], [8.101, 7.451, 23.512], [6.344, 2.246, 21.574], [2.85, 4.964, 21.761], [6.533, 2.161, 19.331], [8.099, 6.084, 22.039], [1.216, 8.989, 13.534], [4.6, 4.648, 23.575], [8.327, 6.243, 19.854], [2.848, 8.742, 23.149], [1.14, 0.872, 19.756], [5.945, 7.136, 15.535], [1.094, 2.201, 23.532], [6.32, 0.856, 17.88], [8.91, 8.147, 15.017], [2.568, 1.791, 17.6], [6.351, 7.497, 21.56], [5.2, 9.037, 19.545], [3.27, 4.242, 18.665], [6.352, 9.036, 14.676], [10.132, 1.471, 17.433], [4.584, 5.679, 16.042], [4.602, 7.45, 23.512], [2.166, 7.623, 16.005], [4.745, 10.295, 18.241], [2.848, 10.218, 21.765], [9.931, 3.486, 14.858], [2.926, 9.64, 17.392], [4.599, 6.083, 22.04], [1.211, 0.043, 17.753], [4.934, 9.741, 13.855], [7.978, 9.457, 14.382], [1.002, 9.907, 11.823], [10.298, 0.542, 12.697], [2.673, 2.7, 16.045], [5.888, 3.33, 13.191], [1.873, 5.933, 12.393], [2.298, 0.54, 12.678], [1.93, 4.288, 15.916], [0.227, 4.736, 15.846], [10.416, 4.775, 12.739], [4.178, 7.754, 14.612], [8.513, 0.484, 14.955], [2.906, 5.9, 14.62], [6.022, 3.687, 18.266], [0.648, 10.074, 15.767], [4.982, 6.158, 19.793], [4.282, 2.846, 15.413], [1.875, 0.042, 14.356], [9.942, 5.275, 17.267]]}, "structure_after_r2SCAN": {"cell_angstrom": [10.5, 10.5, 29.0], "elements": "O O Si O Si O Si O O O O Si O Si O O Si O O O O O O Si O O O O Si O O O Si Si Si O O Si O O Si O Si O O Si Si O O Si O Si Si O Si Si O O O O O O O O O O O Si O O Si Si Hf O O Hf O Hf Hf O O O O O O Hf O Hf O O O O O Hf Hf O Hf Hf O O Hf Hf O O Hf Hf Hf O O Hf O Hf O O O O O O Hf Hf O O O Hf O Hf O O O O O O O O O O O O Hf O O O Hf Hf Al Al Al O Al O O O O Al Ho O O Ho O O O O Al O", "tags": "11100011000100101010111111001111011110100100110001010000101110011011010122222211221222221121222212211121121121211122221212121121112111112112112111111111111111111111", "positions_angstrom": [[7.093, 2.915, 10.682], [3.405, 5.679, 10.181], [2.421, 6.646, 10.998], [10.055, 2.446, 9.212], [4.059, 4.326, 6.262], [10.076, 6.903, 8.054], [3.533, 8.469, 15.814], [7.99, 1.644, 12.683], [9.13, 8.247, 6.175], [6.52, 6.773, 8.017], [8.006, 0.011, 6.107], [4.504, 8.816, 10.823], [5.602, 4.932, 6.196], [1.937, 6.441, 5.954], [1.298, 7.167, 9.962], [5.473, 0.71, 6.844], [7.407, 5.757, 12.247], [7.048, 4.171, 8.249], [8.745, 6.742, 12.136], [9.766, 10.467, 7.96], [8.877, 0.48, 10.456], [5.527, 7.856, 10.048], [3.432, 1.765, 10.656], [2.97, 0.586, 9.604], [4.882, 3.743, 9.731], [10.33, 8.744, 11.23], [3.003, 5.303, 5.416], [2.064, 6.485, 7.579], [8.863, 0.454, 12.051], [8.19, 4.32, 12.61], [1.989, 3.599, 9.402], [6.584, 6.457, 17.27], [3.913, 1.186, 6.688], [8.882, 8.2, 11.383], [6.444, 4.111, 9.791], [4.032, 9.876, 9.695], [3.221, 7.991, 11.394], [9.46, 9.825, 6.47], [6.731, 5.432, 10.786], [7.665, 1.368, 8.302], [1.809, 9.397, 6.211], [8.106, 8.006, 10.004], [6.841, 5.403, 7.193], [6.835, 9.361, 8.22], [8.209, 9.426, 12.438], [0.562, 3.368, 10.097], [6.793, 7.977, 9.076], [0.389, 10.054, 5.686], [3.007, 0.001, 5.979], [4.76, 2.469, 13.863], [3.948, 2.685, 5.97], [3.434, 4.34, 9.303], [1.074, 7.456, 8.414], [0.328, 6.162, 5.649], [9.141, 1.09, 8.976], [9.542, 6.713, 6.527], [3.4, 2.954, 12.995], [3.537, 4.511, 7.743], [5.198, 9.441, 12.084], [5.225, 0.984, 13.688], [10.272, 4.65, 10.574], [3.166, 1.264, 8.134], [1.465, 8.93, 7.774], [1.108, 2.784, 11.641], [6.555, 6.238, 13.495], [2.218, 7.992, 5.449], [0.36, 8.714, 18.011], [7.242, 2.992, 12.288], [8.254, 5.712, 6.414], [1.533, 0.1, 10.169], [6.946, 0.243, 7.35], [2.558, 2.018, 11.974], [9.967, 8.5, 22.866], [2.963, 2.003, 21.298], [8.212, 4.407, 23.293], [8.216, 0.592, 21.778], [9.961, 2.005, 21.295], [4.714, 0.592, 21.781], [2.719, 2.439, 19.213], [3.534, 9.831, 14.81], [2.964, 7.25, 21.281], [1.215, 9.644, 23.298], [4.961, 8.375, 16.636], [8.218, 9.649, 23.299], [9.965, 4.723, 21.478], [6.466, 8.501, 22.87], [6.464, 9.977, 21.489], [1.217, 5.838, 21.761], [0.804, 3.2, 19.215], [1.687, 1.593, 14.876], [4.712, 9.648, 23.304], [8.167, 8.524, 19.006], [9.97, 7.251, 21.278], [2.966, 3.256, 22.879], [6.464, 3.259, 22.874], [8.213, 1.963, 23.25], [5.04, 4.941, 17.767], [9.963, 3.257, 22.877], [9.966, 9.977, 21.483], [4.598, 1.134, 19.501], [9.856, 7.684, 19.314], [10.09, 1.434, 15.136], [4.716, 1.961, 23.254], [0.473, 5.952, 14.505], [6.575, 7.339, 19.132], [1.215, 0.592, 21.777], [9.857, 1.65, 19.176], [0.715, 6.063, 19.566], [1.215, 7.202, 23.237], [0.399, 7.984, 14.864], [1.215, 4.401, 23.295], [9.913, 4.68, 18.939], [8.56, 3.126, 19.006], [8.22, 0.684, 19.704], [6.465, 4.724, 21.473], [8.218, 7.208, 23.232], [6.46, 2.003, 21.294], [2.967, 4.721, 21.481], [6.637, 1.913, 19.051], [8.216, 5.841, 21.759], [1.282, 8.918, 13.361], [4.716, 4.405, 23.295], [8.426, 6.013, 19.599], [2.965, 8.499, 22.869], [1.216, 0.628, 19.512], [5.99, 6.986, 15.348], [1.211, 1.958, 23.251], [6.377, 0.613, 17.608], [8.96, 8.025, 14.901], [2.652, 1.562, 17.398], [6.467, 7.254, 21.28], [5.296, 8.823, 19.319], [3.409, 3.982, 18.368], [6.366, 8.957, 14.57], [10.246, 1.328, 17.17], [4.66, 5.502, 15.821], [4.718, 7.208, 23.232], [2.192, 7.477, 15.805], [4.802, 10.076, 18.025], [2.965, 9.976, 21.485], [10.002, 3.389, 14.649], [2.976, 9.443, 17.185], [4.715, 5.84, 21.76], [1.265, -0.159, 17.527], [5.035, 9.774, 13.743], [8.006, 9.347, 14.349], [1.026, 9.915, 11.759], [10.314, 0.536, 12.738], [2.707, 2.604, 15.939], [5.948, 3.357, 13.169], [1.918, 5.88, 12.337], [2.343, 0.518, 12.588], [1.942, 4.177, 15.796], [0.249, 4.626, 15.682], [10.471, 4.72, 12.655], [4.204, 7.562, 14.453], [8.534, 0.368, 14.895], [2.926, 5.756, 14.486], [6.186, 3.45, 17.978], [0.726, 9.962, 15.545], [5.097, 5.903, 19.528], [4.331, 2.818, 15.365], [1.983, -0.064, 14.235], [9.942, 5.156, 17.084]]}, "notes_on_the_results": {"known_limit": "Where our DFT code holds a lanthanide's 4f shell in the core, it uses pslibrary's PAW files with an added f projector. That projector was set by agreement with VASP, so a repeat in VASP isn't wholly independent. "}, "run_times": ["melt and quench of 2 cells with the learned potential PET-MAD, 64 runs (164 atoms): 3,241 to 6,886 s each on 4 vCPUs (AMD EPYC, Intel Xeon).", "r²SCAN relaxation in our DFT code, 128 runs (164 atoms): 120 to 968 s each on 16 vCPUs (AMD EPYC, Intel Xeon).", "HSE06 single point in our DFT code, 4 runs (164 atoms): 566 to 756 s each on 16 vCPUs (AMD EPYC, Intel Xeon)."]}